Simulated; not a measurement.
{"formula": "Sc3Mg2In3", "space_group": "Immm", "property": "altermagnetism and spin splitting", "method": {"name": "r²SCAN", "program": "dft", "known_error": "Its classing of a given order agreed with a second analysis for all 137 antiferromagnets in our tests, so it is as sure as the calculated order and structure."}, "notes": ["The remaining notes are on the crystal's structure and ground state.", "r²SCAN can give a metal moments that are too large, or that the real one lacks, and can choose the wrong order."], "values": {"is_altermagnet": false, "largest_spin_moment_within_a_sphere_μB": 0.54}, "structure": {"cell": {"a": 4.403, "b": 4.553, "c": 17.92}, "sites": [["Sc", "2a", 0, 0, 0], ["Sc", "4j", 0.5, 0, 0.3801], ["Mg", "4i", 0, 0, 0.2481], ["In", "2c", 0.5, 0.5, 0], ["In", "4j", 0.5, 0, 0.1329]], "relaxed_in": "r²SCAN", "starting_structure": "a calculated one from the Alexandria database"}, "ground_state": {"method": "r²SCAN", "program": "dft", "energy_above_hull_meV_per_atom": 84, "magnetic_order": "antiferromagnetic"}, "notes_on_the_results": {"notes": ["In the calculated order, spins are parallel out to 4.30 Å, and opposed in all of the Sc1–Sc1 pairs at 4.40 Å and in all of the Sc2–Sc2 pairs at 4.40 Å. An element's sites are numbered as they come in the structure. The real crystal's pattern can be another.", "It isn't an altermagnet, since a translation takes one spin's atoms to the other's, which makes the two spins' bands the same at every k-point. None of the orders that were searched is one."]}}